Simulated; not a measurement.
{"formula": "Ba5Ta2O9Cl2", "space_group": "P6_3/mmc", "property": "relaxed structure and formation energy", "method": {"name": "r²SCAN", "program": "dft", "known_error": "On oxides and halides in our tests, it missed measured formation enthalpies by 0.07 eV per atom and volumes by 1% on average. Its competing phases and elements may have used any of our builds. Put on one zero, their energies agreed within 0.13 meV per atom in nine of ten, but about one magnetic run in fifty ended in another state."}, "notes": ["The values with spin–orbit coupling rest on a further run, with no atom moved. All the others leave it out.", "The hull is built from a list of measured and predicted phases of these elements, in the same method. Most of those were relaxed by a learned potential and then loosely by DFT, which in a few left the potential's cell as it was.", "In our tests the cohesive energies of 22 transition metals missed by 0.4 eV per atom on average, and a compound carries its elements' errors in proportion.", "A label such as Ba1 counts that element's sites, in the structure's order.", "The formation energy is relative to bcc Ba, bcc Ta, O₂ molecules and Cl₂ molecules.", "Our list of phases has no other structure of this formula, so none was compared.", "In a wide-gap oxide of Ti, V, Nb, Ta, Mo or W, the gap in r²SCAN is typically 0 to 15% below the measured edge of absorption, by our tests."], "caution": "Some of these results are doubtful; see the notes after them.", "values": {"formation_energy_eV_per_atom": -3.206, "energy_above_hull_meV_per_atom": 0, "cohesive_energy_eV_per_atom": 6.22, "band_gap_eV": 4.15, "gap_is_direct": true, "least_direct_gap_eV": 4.15, "density_g_per_cm3": 5.45, "volume_Å3_per_atom": 21.37, "magnetic_order": "none", "formation_energy_with_spin_orbit_eV_per_atom": -3.204, "band_gap_with_spin_orbit_eV": 4.15, "least_direct_gap_with_spin_orbit_eV": 4.15, "dimensions_of_bonding": 3, "is_polar": false, "nearest_neighbours_Å": {"Ta–O": 1.89, "Ba–O": 2.54, "Ba–Cl": 3.13}, "neighbours": {"Ba1": "12 O (6 at 2.94 and 6 at 2.99 Å) [BaO₁₂ anticuboctahedron]", "Ba2": "3 O at 2.54 Å and 4 Cl (1 at 3.23 and 3 at 3.55 Å)", "Ba3": "9 O (3 at 2.72 and 6 at 3.01 Å) and 1 Cl at 3.13 Å", "Ta": "6 O (3 at 1.89 and 3 at 2.14 Å) [TaO₆ octahedron, uneven bonds, angles 76 to 101°]", "O1": "2 Ta at 2.14 Å (89° apart) and 4 Ba (2 at 2.72 and 2 at 2.99 Å)", "O2": "1 Ta at 1.89 Å and 4 Ba (1 at 2.54, 1 at 2.94 and 2 at 3.01 Å)", "Cl": "5 Ba (1 at 3.13, 1 at 3.23 and 3 at 3.55 Å)"}, "shortest_distances_of_other_pairs_Å": {"Ta–Ta": 3.01, "Ba–Ta": 3.47, "Ba–Ba": 3.87}, "lowest_mixture_of_other_formulas": [{"formula": "Ba4Ta2O9", "space_group": "P6_3/m", "share_of_atoms": 0.648, "formation_energy_eV_per_atom": -3.232, "structure_is_from": "the Materials Project"}, {"formula": "Ba4OCl6", "space_group": "P6_3mc", "share_of_atoms": 0.204, "formation_energy_eV_per_atom": -2.983, "structure_is_from": "the Materials Project"}, {"formula": "Ba5Ta4O15", "space_group": "P-3m1", "share_of_atoms": 0.148, "formation_energy_eV_per_atom": -3.315, "structure_is_from": "the Materials Project"}], "energy_above_that_mixture_meV_per_atom": -12}, "measured": ["Measured at 150 K: a = 5.979 Å and c = 24.796 Å (Barnes et al., Acta Crystallographica E, 2007; COD 2213597). The relaxed volume is 0.2% larger. In the measured cell, the relaxed fractional coordinates put every atom within 0.03 Å of its measured place.", "Measured: volume 21.32 Å³/atom (150 K, diffraction)."], "structure": {"cell": {"a": 5.966, "c": 24.959}, "sites": [["Ba", "2c", "1/3", "2/3", 0.25], ["Ba", "4f", "1/3", "2/3", 0.0822], ["Ba", "4f", "1/3", "2/3", 0.6725], ["Ta", "4e", 0, 0, 0.1898], ["O", "6h", 0.852, 0.704, 0.25], ["O", "12k", 0.1628, 0.3256, 0.1557], ["Cl", "4f", "1/3", "2/3", 0.5473]], "relaxed_in": "r²SCAN", "before_relaxation": {"source": "a measured one from the Crystallography Open Database", "space_group": "P6_3/mmc", "cell": {"a": 5.979, "c": 24.796}, "sites": [["Ba", "2c", "1/3", "2/3", 0.25], ["Ba", "4f", "1/3", "2/3", 0.0811], ["Ba", "4f", "1/3", "2/3", 0.6719], ["Ta", "4e", 0, 0, 0.1894], ["O", "6h", 0.853, 0.706, 0.25], ["O", "12k", 0.1615, 0.323, 0.1552], ["Cl", "4f", "1/3", "2/3", 0.5464]]}}, "notes_on_the_results": {"notes": ["A learned potential took the relaxation's first steps, and DFT finished it. Its relaxation looked for no distortion of lower symmetry, except any that an order of spins or orbitals brings. A separate calculation of its harmonic phonons, in the same method, gave an imaginary mode. That may mean that the crystal would distort at 0 K. These values are for the structure as given.", "Through its 12 O, Ba1 shares faces with 8 Ba and 6 Ta, and corners with 6 Ba. Through its 3 O and 4 Cl, Ba2 shares faces with 4 Ba, edges with 3 Ba, and corners with 7 Ba and 3 Ta. Through its 9 O and 1 Cl, Ba3 shares faces with 7 Ba and 3 Ta, and corners with 7 Ba and 3 Ta. Through its 6 O, Ta shares faces with 6 Ba and 1 Ta, and corners with 6 Ba.", "The relaxed crystal is itself among the listed phases, one from the Materials Project, and the Materials Project or the COD lists a sample in its space group.", "No moments survive from a start with parallel spins.", "The band gap is direct, at Γ."]}, "run_times": {"relaxation_and_ground_state": ["The learned potential PET-MAD, first guess at the structure, which DFT may not use (36 atoms): 21 s on 4 vCPUs (AMD EPYC).", "r²SCAN single point, 2 runs (36 atoms, 16 k-points): 20 s and 26 s (spin-polarised) on 4 vCPUs (AMD EPYC).", "r²SCAN single point (36 atoms, 98 k-points): 16 s on 16 vCPUs (AMD EPYC).", "r²SCAN relaxation (36 atoms, 16 k-points, 5 steps): 16 s on 16 vCPUs (AMD EPYC).", "r²SCAN single point with band energies, 2 runs (36 atoms, 16 k-points): 9 s (bands at 7 k-points) and 16 s (bands at 26 k-points) on 16 vCPUs (AMD EPYC).", "r²SCAN+SOC single point with band energies (36 atoms, 16 k-points, bands at 8 k-points): 24 s on 16 vCPUs (AMD EPYC).", "Together these used 26 vCPU-minutes."]}}